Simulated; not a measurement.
{"formula": "Ag2MnAuCl8", "space_group": "P-1", "property": "orbital make-up of the electronic states", "method": {"name": "r²SCAN+U (U = 1.7 eV on Mn), with Löwdin's projections of the states", "program": "our DFT code", "known_error": "In our tests on eleven compounds of Cr to Ni, VASP's U, which acts on other orbitals than our DFT code's, gave the d states 1 to 9 points more of the valence edge, in one made the lowest empty state another band's, and moved the d states' centre up by up to 0.4 eV and the anion's p down by up to 0.6 in the five where those were compared, while another choice of orbitals often changes a share by 10 to 60% of itself."}, "notes": ["Our DFT code projects the states on free atoms' orbitals, made orthogonal by Löwdin's method, and our own script averages over energy, so counts and shares are approximate.", "A shell's centre is the mean energy of the middle 80% of its filled states, over all its element's atoms, and its marks are the means around their 10% and 90% points. Its count includes its share of the bonds, so a formally empty shell has one too.", "Energies are from the valence-band top, and states are counted down to −12 eV, or −17 for Cl 3p. A shell may have gaps between its marks, so its centre is a mean and needn't be a level. Weight in a distant band can pull a mark far out, and the centre too.", "The U lowers the filled states of the shell that it acts on and raises the empty ones, so these figures depend on its size.", "The shares of the highest filled and the lowest empty state are means over any states that are degenerate with them. Those within 0.3 eV can differ, since a flatter band nearby can outweigh that state.", "The rest of the states lies in shells that aren't named, such as most elements' outer s, or in no orbital, as between the atoms. Most metals' empty p shells aren't projected on, so their neighbours' counts and shares take in part of that weight.", "These states are calculated without spin–orbit coupling, which would split Au 5d.", "The remaining notes are on the crystal's structure and ground state.", "In our tests on five chlorides and bromides, the gap in r²SCAN with a U was up to 1.5 eV too narrow.", "r²SCAN+U can choose the wrong magnetic order, or give one to a crystal that really has none."], "caution": "The crystal's structure or ground state is in some doubt; see the notes after the results.", "structure": {"cell": {"a": 5.926, "b": 6.044, "c": 8.146, "alpha": 84.17, "beta": 83.59, "gamma": 84.32}, "sites": [["Ag", "2i", 0.4756, 0.5329, 0.7546], ["Mn", "1a", 0, 0, 0], ["Au", "1b", 0, 0, 0.5], ["Cl", "2i", 0.1922, 0.1658, 0.2615], ["Cl", "2i", 0.2516, 0.1574, 0.7995], ["Cl", "2i", 0.2468, 0.6778, 0.0199], ["Cl", "2i", 0.2623, 0.6846, 0.4902]], "relaxed_in": "r²SCAN+U (U = 1.7 eV on Mn)", "starting_structure": "a calculated one from the Alexandria database"}, "values": {"filled_shells": {"Ag 4d": {"electrons_per_atom": 9.8, "centre_eV": -2.09, "lower_mark_eV": -3.6, "upper_mark_eV": -0.6}, "Mn 3d": {"electrons_per_atom": 5.1, "centre_eV": -4.0, "lower_mark_eV": -5.0, "upper_mark_eV": -1.7}, "Au 5d": {"electrons_per_atom": 9.1, "centre_eV": -4.23, "lower_mark_eV": -6.2, "upper_mark_eV": -1.8}, "Cl 3p": {"electrons_per_atom": 5.5, "centre_eV": -2.66, "lower_mark_eV": -5.0, "upper_mark_eV": -0.8}}, "shares_within_0.3_eV_of_the_valence_band_top_percent": {"Cl 3p": 56, "Ag 4d": 38, "Au 5d": 2, "Mn 3d": 2, "the rest": 1}, "shares_within_0.3_eV_of_the_conduction_band_bottom_percent": {"Cl 3p": 54, "Mn 3d": 22, "Au 5d": 10, "Ag 4d": 7, "the rest": 7}, "shares_of_the_highest_filled_state_percent": {"Cl 3p": 56, "Ag 4d": 37, "Au 5d": 4, "Mn 3d": 2, "the rest": 1}, "shares_of_the_lowest_empty_state_percent": {"Cl 3p": 50, "Mn 3d": 20, "Au 5d": 14, "Ag 4d": 5, "the rest": 10}, "other_spins_edge_below_the_valence_band_top_eV": 0.1, "other_spins_edge_above_the_conduction_band_bottom_eV": 0.32, "top_and_bottom_have_opposite_spins": false}, "ground_state": {"method": "r²SCAN+U", "program": "our DFT code", "energy_above_hull_meV_per_atom": 33, "magnetic_order": "ferromagnetic", "kind_of_order_is_decided_in_this_method": false}, "notes_on_the_results": {"notes": ["The remaining notes are on the crystal's structure and ground state.", "Started from a learned potential's guess instead, DFT relaxes the crystal into another form, with space group P-1 and 26.36 Å³ per atom, which is 6 meV per atom lower, and which the energy above the hull doesn't count.", "The magnetic order is undecided, since the lowest states are too close to rank with confidence.", "The gap depends on the order: in r²SCAN+U and on the same k-points, another state, with opposed spins and no net moment, has a gap that is 0.18 eV wider.", "The electrons with a U may settle in several states, and this is the lowest that a search found in this cell."]}, "run_times": {"this_property": ["Our DFT code, r²SCAN+U single point with density of states (12 atoms, 100 k-points, 700-point k-mesh for the density of states, spin-polarised): 2.1 min on 16 vCPUs (Intel Xeon)."]}}